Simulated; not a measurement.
{"subject": "Diffusion of one Bi adatom at an A step (with a square microfacet) of Ru(0001)", "series": ["Adatoms at an A step (with a square microfacet) of Ru(0001), in which the adatom changes", "Bi adatoms at an A step (with a square microfacet) of metals' close-packed faces, in which the substrate's metal changes"], "substrate": "The cell has Ru₁₀₈ and one adatom, in 8.07 × 19.12 Å at 90°, and is 24.5 Å high. It was cut from the hcp crystal (a = 2.691 Å in PBEsol, and r²SCAN+rVV10's c/a of 1.577), with close-packed rows along x, and its lowest 54 atoms are held. The slab is the vicinal (1 0 -1 8) face, whose straight steps have no kinks and lie only four or five rows apart. The clean slab was relaxed in each semilocal method, also from one random shake, which found nothing lower by over 0.02 eV. No other reconstruction was tried, whatever the real face does.", "method": {"PBEsol": "Plane-wave PAW in the DFT code, with a cutoff of 420 eV (the middle of a smooth one), 4 × 2 k-points shifted off Γ, Gaussian smearing of 0.15 eV extrapolated to zero, and a dipole correction. Sites and saddles were run without spin, unless a test of each found a lower magnetic state. Each site and saddle is converged to 0.03 eV/Å on DFT's own forces, and each saddle's DFT curvature along its path is negative or nearly zero, unless a doubt says otherwise. Forces had an SCF tolerance of 1e-6 eV an atom, which is looser than the default. Each energy had the default, and the program's search for lower electronic states. In a magnetic slab that search keeps the order of the slab's moments.", "r²SCAN+rVV10": "Converged in the same way at its own lattice constant (+0.2%), with a cutoff of 450 eV. Its points began at PBEsol's, and it had no search of its own for other sites or paths.", "RPBE": "Converged in the same way at its own lattice constant (+1.6%), with a cutoff of 420 eV. Its points began at PBEsol's, and it had no search of its own for other sites or paths.", "search": "The learned potential PET-MAD-S v1.6.0 and then PET-OMAD-S v1.0.0, corrected to this case's 33 PBEsol points, proposed the structures. From 18 unlike places it found 7 sites and traced 5 paths between sites, and 3 exchanges with one surface atom, of which DFT followed the lowest if it came within about 0.6 eV of the hops. Every energy here is DFT's, but which sites a saddle joins, and the stability of each point in other directions, rest on that corrected potential. An exchange that DFT didn't follow can still end far below the adatom's lowest site.", "left_out": "The energies have no zero-point or thermal part, and no spin–orbit coupling. The cell is neutral, and the surface has no defects but those named."}, "known_errors": ["Against 5 measured barriers along steps, r²SCAN+rVV10's median error is 35% (0.27 eV), and against 10 measured Ehrlich–Schwoebel barriers it is 0.15 eV (120% of their mean size), with 0.68 eV the worst. PBEsol's are 39% and 136%, and RPBE's 30% and 98%. Always guessing the median measured value would err by 18% and 0.05 eV (44%), so both miss our marks. It was noticed afterwards that one measured descent probably counts from a trap at the step's brink. Counted so, r²SCAN+rVV10's median error falls to 0.10 eV (85%), which still misses. Real steps have kinks, at which descent can be easier. On flat faces, mostly of metals, r²SCAN+rVV10's barriers have a median error of 26% against 87 measurements, which misses our mark of 20%.", "Against 26 measured adsorption energies of metal atoms, nearly all on metals, r²SCAN+rVV10's median error is 26% (0.53 eV; always guessing the measured median gives 15%), and it binds too strongly in 21. That misses our mark of 10%.", "A harder search from other starts, begun on another potential, was made for 7 random cases of this sort (1 slower one had not ended, and may do worse). It changed none of 27 barriers by over 0.03 eV, and 1 more had a value in only one of the searches. Rearranged structures are only met by chance, and it met one over 0.1 eV below the usual search's lowest in none of those cases.", "In 4 random cases at steps, one more layer with a finer k-mesh and more vacuum changed barriers by a mean of 0.02 eV (4% of their mean size) and at most 0.05 eV, and adsorption energies by a mean of 0.01 eV (1% or less of their mean size) and at most 0.01 eV. It changed one case's Ehrlich–Schwoebel barriers by more, from +0.09 to -0.06 eV by a hop, and from -0.07 to -0.16 by exchange. Wider terraces weren't tried. "], "meanings": "An adsorption energy is from the clean slab and the free atom, and is negative where the atom binds. The terrace's hop runs along the step, between the first and second rows behind the edge's own. A barrier for descending counts from the lowest site at the brink, or from the terrace's if the brink has none. An Ehrlich–Schwoebel barrier is the descent's saddle less that of the terrace's hop. In an exchange the adatom takes the place of an atom of the edge, and pushes it out to the step's foot. Exchange on the terrace and along the foot isn't covered, though on some (100) faces it is the terrace's easier move.", "doubts": ["Some of these results are doubtful; see the notes after them."], "energies_eV": {"barrier for hopping on the terrace": {"PBEsol": 0.14, "r²SCAN+rVV10": 0.147, "RPBE": 0.128}, "barrier for hopping along the step's foot": {"PBEsol": 0.475, "r²SCAN+rVV10": 0.486, "RPBE": 0.428}, "barrier for descending by a hop": {"PBEsol": 0.443, "r²SCAN+rVV10": 0.444, "RPBE": 0.335}, "Ehrlich–Schwoebel barrier, by a hop": {"PBEsol": 0.401, "r²SCAN+rVV10": 0.404, "RPBE": 0.287}, "energy at the step's foot, from the terrace": {"PBEsol": -1.026, "r²SCAN+rVV10": -1.002, "RPBE": -0.847}, "adsorption energy at the step's foot": {"PBEsol": -5.517, "r²SCAN+rVV10": -5.228, "RPBE": -4.373}}, "agreement_between_methods": ["The barrier for hopping along the step's foot spans 0.058 eV among these 3 methods, or 13% of their mean size.", "The adsorption energy at the step's foot spans 1.144 eV among these 3 methods, or 23% of their mean size.", "They agree on the sign of each energy that more than one of them gives."], "rates_per_second": {"about": "At 25, 100, 250 and 400 °C, for crossing one copy of that saddle from the site that its barrier counts from, by transition-state theory with no tunnelling or recrossing. Every method takes PBEsol's prefactors, which treat the adatom alone, on a held slab, as a quantum harmonic oscillator. The prefactors haven't been checked against measurements, and an error of 0.1 eV in a barrier changes a rate 49-fold at 25 °C and 5.6-fold at 400 °C.", "hopping on the terrace": {"prefactor": "1.2e12, 1.2e12, 1.2e12, 1.2e12 (from vibrations of 1.5, 1.6 and 3.9 THz at the site, and 2.0 and 3.9 THz across the saddle)", "note": "The barrier is under 3 kT from 250 °C in RPBE, and from 400 °C in PBEsol and r²SCAN+rVV10. The motion is then no longer by separate hops, and the rate is only a scale.", "PBEsol": "5.1e9, 1.5e10, 5.3e10, 1.1e11", "r²SCAN+rVV10": "3.9e9, 1.2e10, 4.6e10, 9.4e10", "RPBE": "8.2e9, 2.2e10, 7.0e10, 1.3e11", "fastest_over_slowest": "2.1, 1.8, 1.5, 1.4"}, "hopping along the step's foot": {"prefactor": "2.2e12, 2.2e12, 2.2e12, 2.2e12 (from vibrations of 1.7, 2.4 and 3.2 THz at the site, and 1.7 and 3.5 THz across the saddle)", "PBEsol": "2.0e4, 8.3e5, 5.7e7, 6.0e8", "r²SCAN+rVV10": "1.3e4, 5.9e5, 4.5e7, 5.0e8", "RPBE": "1.3e5, 3.6e6, 1.6e8, 1.3e9", "fastest_over_slowest": "9.6, 6.1, 3.6, 2.7"}, "descending by a hop": {"prefactor": "9.6e11, 9.6e11, 9.6e11, 9.6e11 (from vibrations of 1.3, 1.4 and 3.9 THz at the site, and 1.9 and 4.0 THz across the saddle)", "PBEsol": "3.1e4, 1.0e6, 5.2e7, 4.6e8", "r²SCAN+rVV10": "3.0e4, 9.7e5, 5.1e7, 4.6e8", "RPBE": "2.1e6, 2.9e7, 5.7e8, 3.0e9", "fastest_over_slowest": "70, 30, 11, 6.5"}}, "sites_and_saddles_in_PBEsol": {"terrace site": {"nearest_neighbours_A": "1 Ru at 2.71, 1 Ru at 2.72, 1 Ru at 2.73", "distance_beyond_the_edge's_row_A": -3.0, "height_over_the_edge's_row_A": 2.23, "most_displaced_atom_of_the_slab": "Ru, by 0.07 Å", "adatom's_Bader_charge_e": 0.26, "adatom's_Hirshfeld_moment_muB": 0.0, "change_in_the_work_function_eV": -0.2, "atoms_around_the_adatom_A": "Bi 0.00 0.00 0.00; Ru 0.00 -1.10 -2.47; Ru 1.40 1.30 -1.95; Ru -1.40 1.30 -1.95; Ru 0.00 3.48 -1.51; Ru 2.70 -1.03 -2.48; Ru -2.70 -1.03 -2.48"}, "saddle on the terrace": {"energy_over_the_terrace_site_eV": 0.14, "nearest_neighbours_A": "1 Ru at 2.65, 1 Ru at 2.66, 1 Ru at 3.15", "distance_beyond_the_edge's_row_A": -3.42, "height_over_the_edge's_row_A": 2.27, "most_displaced_atom_of_the_slab": "Ru, by 0.06 Å", "adatom's_Bader_charge_e": 0.26, "adatom's_Hirshfeld_moment_muB": 0.0, "change_in_the_work_function_eV": -0.2, "adatom's_rough_share_of_the_motion_along_the_path": 0.98, "atoms_around_the_adatom_A": "Bi 0.00 0.00 0.00; Ru 0.74 -0.66 -2.45; Ru -0.67 1.72 -1.92; Ru -1.95 -0.61 -2.40; Ru 2.05 1.68 -1.89; Ru -0.62 -2.89 -2.94; Ru -3.33 1.69 -1.92; Ru 0.72 3.88 -1.47"}, "site at the brink": {"energy_over_the_terrace_site_eV": 0.098, "nearest_neighbours_A": "1 Ru at 2.73, 2 Ru at 2.74", "distance_beyond_the_edge's_row_A": -1.4, "height_over_the_edge's_row_A": 2.27, "most_displaced_atom_of_the_slab": "Ru, by 0.07 Å", "adatom's_Bader_charge_e": 0.22, "adatom's_Hirshfeld_moment_muB": 0.0, "change_in_the_work_function_eV": -0.15, "atoms_around_the_adatom_A": "Bi 0.00 0.00 0.00; Ru 0.00 1.94 -1.92; Ru 1.35 -0.30 -2.36; Ru -1.35 -0.30 -2.36; Ru 2.70 1.88 -1.90; Ru -2.70 1.88 -1.90; Ru 0.00 -2.60 -2.87"}, "saddle of the descent by a hop": {"energy_over_the_terrace_site_eV": 0.541, "nearest_neighbours_A": "2 Ru at 2.62", "distance_beyond_the_edge's_row_A": 0.71, "height_over_the_edge's_row_A": 2.17, "most_displaced_atom_of_the_slab": "Ru, by 0.04 Å", "adatom's_Bader_charge_e": 0.21, "adatom's_Hirshfeld_moment_muB": 0.0, "change_in_the_work_function_eV": -0.13, "adatom's_rough_share_of_the_motion_along_the_path": 0.98, "atoms_around_the_adatom_A": "Bi 0.00 0.00 0.00; Ru -1.35 -0.21 -2.24; Ru 1.35 -0.21 -2.23; Ru 0.00 -2.37 -2.74; Ru 0.00 -0.41 -4.39; Ru -1.35 1.90 -3.85; Ru 1.35 1.90 -3.85; Ru -2.69 -2.36 -2.74; Ru 2.69 -2.36 -2.74"}, "site at the step's foot": {"energy_over_the_terrace_site_eV": -1.026, "nearest_neighbours_A": "3 Ru at 2.84, 2 Ru at 2.85", "distance_beyond_the_edge's_row_A": 2.46, "height_over_the_edge's_row_A": 0.33, "most_displaced_atom_of_the_slab": "Ru, by 0.04 Å", "adatom's_Bader_charge_e": 0.24, "adatom's_Hirshfeld_moment_muB": 0.0, "change_in_the_work_function_eV": -0.08, "atoms_around_the_adatom_A": "Bi 0.00 0.00 0.00; Ru 0.00 2.04 -1.97; Ru -1.38 -0.23 -2.48; Ru 1.38 -0.23 -2.48; Ru -1.35 -2.36 -0.84; Ru 1.35 -2.36 -0.84; Ru 0.00 -2.53 -2.98; Ru -2.71 2.02 -2.01; Ru 2.71 2.02 -2.01"}, "saddle along the step's foot": {"energy_over_the_terrace_site_eV": -0.551, "nearest_neighbours_A": "1 Ru at 2.68, 1 Ru at 2.88, 1 Ru at 2.90, 1 Ru at 2.91", "distance_beyond_the_edge's_row_A": 2.88, "height_over_the_edge's_row_A": 0.28, "most_displaced_atom_of_the_slab": "Ru, by 0.11 Å", "adatom's_Bader_charge_e": 0.26, "adatom's_Hirshfeld_moment_muB": 0.0, "change_in_the_work_function_eV": -0.09, "adatom's_rough_share_of_the_motion_along_the_path": 0.98, "atoms_around_the_adatom_A": "Bi 0.00 0.00 0.00; Ru 0.00 -0.66 -2.60; Ru 0.00 -2.73 -0.90; Ru 1.34 1.59 -2.03; Ru -1.35 1.59 -2.03; Ru 2.70 -0.64 -2.49; Ru -2.71 -0.64 -2.49; Ru 2.69 -2.74 -0.90; Ru -2.69 -2.74 -0.90"}}, "clean_surface": {"work_function_eV": {"PBEsol": 4.84, "r²SCAN+rVV10": 4.81, "RPBE": 4.54}, "largest_Hirshfeld_moment_of_an_atom_muB": {"PBEsol": 0.0, "r²SCAN+rVV10": 1.0, "RPBE": 0.0}}, "free_atom": {"moment_muB": {"PBEsol": 3.0, "r²SCAN+rVV10": 3.0, "RPBE": 3.0}}, "notes_on_the_results": {"doubts": ["The clean slab is magnetic in r²SCAN+rVV10 (up to 1.00 μB on an atom), but not in PBEsol and RPBE. That magnetism may be an error of the functional, which its values then carry."]}, "run_times": ["r²SCAN+rVV10 relaxation of a bulk metal in the DFT code (2 atoms): 12 s on 8 vCPUs (AMD EPYC).", "r²SCAN+rVV10 relaxation of a clean slab (108 atoms): 6,406 s on 16 vCPUs (AMD EPYC).", "PBEsol relaxation of a bulk metal in the DFT code (2 atoms): 8 s on 8 vCPUs (AMD EPYC).", "PBEsol relaxation of a clean slab, 2 runs (108 atoms): 129 to 625 s each on 16 vCPUs (AMD EPYC).", "search for sites and paths on the learned potential PET-MAD-S v1.6.0 (109 atoms): 255 s on 8 vCPUs (Intel Xeon).", "PBEsol single points that steer the search in the DFT code, 3 runs (109 atoms): 424 to 595 s each on 16 vCPUs (Intel Xeon).", "search for sites and paths on the learned potential PET-OMAD-S v1.0.0, corrected to the DFT points so far, 3 runs (109 atoms): 267 to 440 s each on 8 vCPUs (AMD EPYC, Intel Xeon).", "PBEsol points that settle a minimum, and its search for lower states, in the DFT code, 4 runs (109 atoms): 692 to 1,146 s each on 16 vCPUs (AMD EPYC, Intel Xeon).", "PBEsol points that settle a saddle, and its search for lower states, in the DFT code, 3 runs (109 atoms): 795 to 1,982 s each on 16 vCPUs (Intel Xeon).", "PBEsol single point of a clean slab, with the search for lower states, in the DFT code (108 atoms): 435 s on 16 vCPUs (AMD EPYC).", "PBEsol states of a free atom in the DFT code (1 atoms): 13 s on 8 vCPUs (AMD EPYC).", "PBEsol single points for the adatom's vibrations in the DFT code, 6 runs (109 atoms): 383 to 987 s each on 16 vCPUs (AMD EPYC 9755, Intel Xeon).", "r²SCAN+rVV10 single point of a clean slab, with the search for lower states, in the DFT code (108 atoms): 4,851 s on 16 vCPUs (AMD EPYC).", "r²SCAN+rVV10 states of a free atom in the DFT code (1 atoms): 44 s on 8 vCPUs (AMD EPYC).", "r²SCAN+rVV10 points that settle a minimum, and its search for lower states, in the DFT code, 3 runs (109 atoms): 1,783 to 13,461 s each on 32 vCPUs (AMD EPYC, Intel Xeon).", "r²SCAN+rVV10 points that settle a saddle, and its search for lower states, in the DFT code, 3 runs (109 atoms): 2,573 to 3,429 s each on 32 vCPUs (AMD EPYC).", "RPBE relaxation of a bulk metal in the DFT code (2 atoms): 8 s on 8 vCPUs (AMD EPYC).", "RPBE relaxation of a clean slab, 2 runs (108 atoms): 229 to 538 s each on 16 vCPUs (AMD EPYC).", "RPBE single point of a clean slab, with the search for lower states, in the DFT code (108 atoms): 675 s on 16 vCPUs (AMD EPYC).", "RPBE states of a free atom in the DFT code (1 atoms): 14 s on 8 vCPUs (AMD EPYC).", "RPBE points that settle a minimum, and its search for lower states, in the DFT code, 3 runs (109 atoms): 536 to 639 s each on 16 vCPUs (AMD EPYC, Intel Xeon).", "RPBE points that settle a saddle, and its search for lower states, in the DFT code, 3 runs (109 atoms): 764 to 1,262 s each on 16 vCPUs (AMD EPYC, Intel Xeon)."]}